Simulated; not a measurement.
{"formula": "Mg2B", "space_group": "R-3m", "property": "orbital make-up of the electronic states", "method": {"name": "r²SCAN, with Löwdin's projections of the states", "program": "our DFT code", "known_error": "In our tests on 61 crystals, our DFT code and VASP agreed within 0.05 eV on a centre and 1 point on a share nine times in ten, but another choice of orbitals often changes a share by 10 to 60% of itself, and typically moves a centre by 0.1 eV, or by 0.3 for an early metal's d and 0.7 for a metal's p."}, "notes": ["Our DFT code projects the states on free atoms' orbitals, made orthogonal by Löwdin's method, and our own script averages over energy, so counts and shares are approximate.", "A shell's centre is the mean energy of the middle 80% of its filled states, over all its element's atoms, and its marks are the means around their 10% and 90% points. Its count includes its share of the bonds, so a formally empty shell has one too.", "Energies are from the Fermi level, and states are counted down to −17 eV. A shell may have gaps between its marks, so its centre is a mean and needn't be a level. Weight in a distant band can pull a mark far out, and the centre too.", "Densities of states are of both spins, and are converged to about 5%, except beside narrow peaks and in dips. Those at the Fermi level are averaged over about 0.1 eV, so beside a steep edge they take in its tail."], "caution": "Some of these results are doubtful; see the notes after them.", "structure": {"cell": {"a": 3.145, "c": 33.214}, "sites": [["Mg", "6c", 0, 0, 0.0494], ["Mg", "6c", 0, 0, 0.2054], ["B", "6c", 0, 0, 0.3329]], "relaxed_in": "r²SCAN", "starting_structure": "a calculated one from the Alexandria database"}, "values": {"filled_shells": {"B 2p": {"electrons_per_atom": 3.0, "centre_eV": -4.16, "lower_mark_eV": -8.8, "upper_mark_eV": -1.0}}, "states_at_the_fermi_level_per_eV_per_atom": 0.28, "mean_states_per_eV_per_atom_in_ranges_from_the_fermi_level": {"−1.5 to 0 eV": 0.29, "−0.3 to 0 eV": 0.34, "0 to 0.3 eV": 0.24, "0 to 1.5 eV": 0.27}, "shares_at_the_fermi_level_percent": {"B 2p": 26, "the rest": 74}, "states_at_the_fermi_level_per_eV_per_atom_of_its_element": {"B 2p": 0.22}}, "ground_state": {"method": "r²SCAN", "program": "our DFT code", "energy_above_hull_meV_per_atom": 20, "magnetic_order": "none"}, "notes_on_the_results": {"notes": ["Within 1.5 eV of the Fermi level the density of states, per eV and atom and averaged over about 0.1 eV, is highest (0.37) at −0.20 eV. Within 1.5 eV of the Fermi level it is lowest (0.22) at −1.10 eV.", "The rest of the states lies in shells that aren't named, such as most elements' outer s, or in no orbital, as between the atoms. At the Fermi level it is so large that the named shells are a poor description. Most metals' empty p shells aren't projected on, so their neighbours' counts and shares take in part of that weight."]}, "run_times": {"this_property": ["Our DFT code, r²SCAN single point with density of states (6 atoms, 13×13×13 k-mesh, 24×24×24 k-mesh for the density of states): 18 s on 16 vCPUs (AMD EPYC)."]}}